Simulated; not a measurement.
{"formula": "Mo3CoB3", "space_group": "Cmcm", "property": "surface energy and work function", "of": {"face": "(1 3 0)", "termination": "2 B, with Mo2B at 0.24 Å beneath it as cut"}, "method": {"name": "r²SCAN on a slab", "program": "dft", "known_error": "In our r²SCAN tests, work functions were 0.2 eV too low on average and up to 0.7 (37 faces of 16 crystals), and five elements' mean surface energies within 21% of measurement; compounds' are untested."}, "notes": ["The slab has no spin, so any moment that Co would take up at the face is left out.", "The surface stress is rough: in our test on one face of a metal, it went from 0.8 to 1.9 N/m with the mesh and the thickness.", "The cut breaks 29.4 Mo–B (2.30 to 2.51 Å), 23.5 Mo–Mo (2.84 to 3.15 Å), 11.8 Mo–Co (2.64 to 2.68 Å) and 5.9 Co–B (2.05 Å) bonds per nm², for the two new faces together.", "The slab is bare and stoichiometric. A learned potential (PET-OMat) chose its cut and starting positions, from which r²SCAN relaxed it. A reconstruction may have been missed, and no other thickness was tried."], "structure": {"cell": {"a": 3.152, "b": 8.424, "c": 10.732}, "sites": [["Mo", "4c", 0, 0.0006, 0.25], ["Mo", "8f", 0, 0.2879, 0.107], ["Co", "4a", 0, 0, 0], ["B", "4c", 0, 0.7063, 0.25], ["B", "8f", 0, 0.4147, 0.6027]], "relaxed_in": "r²SCAN", "starting_structure": "a calculated one from the Materials Project", "slab": {"atoms": 70, "thickness_A": 10.5, "surface_cell": {"a": 6.33, "b": 10.73, "gamma": 90.0}}}, "values": {"surface_energy_J_per_m2": 3.12, "work_function_eV": 4.78, "tensile_surface_stress_averaged_over_directions_N_per_m": 3.8, "outer_atoms_move_out_from_slab_middle_A": {"B": -0.07}}, "ground_state": {"method": "r²SCAN", "program": "dft", "energy_above_hull_meV_per_atom": 0, "magnetic_order": "none"}, "run_times": {"this_property": ["The learned potential PET-OMat, first guess at the structure, which DFT may not use (14 atoms): 11 s on 4 vCPUs (Intel Xeon).", "The learned potential PET-OMat, screening and relaxations of candidate slabs, 4 runs: from 27 s (at most 112 atoms, 1 face) to 3.5 min (at most 112 atoms, 13 faces) on 16 vCPUs, summing to 5.3 min.", "r²SCAN relaxation in a fixed cell, 4 runs (cell with vacuum): from 26 s (14 atoms, 144 k-points, 5 steps) to 2.8 min (98 atoms, 20 k-points, 7 steps) on 16 vCPUs (AMD EPYC), summing to 5.7 min.", "r²SCAN single point, 8 runs: from 21 s (14 atoms, 1,764 k-points) to 2.9 min (98 atoms, 42 k-points, cell with vacuum) on 16 vCPUs (AMD EPYC), summing to 7.7 min.", "Together these used 5.0 vCPU-hours.", "These runs were for 4 cuts of its faces together."]}}